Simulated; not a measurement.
{"formula": "Ba3ThSe7", "space_group": "Imm2", "property": "the gap and the moments in a hybrid functional", "method": {"name": "a hybrid functional, starting from the crystal as relaxed in r²SCAN+rVV10", "program": "dft", "settings": {"hybrid": "PBE0"}, "run_in": "PBE0", "as_run": ["The DFT code calculated the crystal as relaxed in r²SCAN+rVV10, with no atom moved, in PBE0, which has 25% exact exchange at every range, with the rest of exchange and correlation from PBE."], "in_general": "Bands and any moments are made self-consistent in the hybrid from the ground state's magnetic order, with atoms held and without spin–orbit coupling. The less a crystal screens, the more exact exchange it needs. In our tests against 125 nonmagnetic solids' measured gaps, HSE06 was mostly nearer where PBE0 gave under 5 eV, which averaged 0.5 too wide. PBE0 was nearer above. Beyond 6.5 eV both fell short. The DFT code gives the levels and the moments, and our own scripts find the band edges among them."}, "notes": ["The DFT code calculated the crystal as relaxed in r²SCAN+rVV10, with no atom moved, in PBE0, which has 25% exact exchange at every range, with the rest of exchange and correlation from PBE."], "structure": {"cell": {"a": 5.825, "b": 12.484, "c": 9.534}, "sites": [["Ba", "2a", 0, 0, 0], ["Ba", "4d", 0, 0.2605, 0.2917], ["Th", "2b", 0, 0.5, 0.9072], ["Se", "2a", 0, 0, 0.3493], ["Se", "4c", 0.2955, 0, 0.699], ["Se", "4d", 0, 0.2664, 0.9479], ["Se", "4d", 0, 0.4046, 0.6113]], "relaxed_in": "r²SCAN+rVV10", "starting_structure": "a calculated one from the Materials Project"}, "values": {"band_gap_by_PBE0_in_eV": 2.45}, "notes_on_the_results": {"notes": ["Band gap (PBE0): 2.45 eV, indirect, from a point near k = (0.51, 0, 0) to the zone-boundary point k = (0.5, 0.5, 0). At their nearest, the two edges' k-points lie 0.25 Å⁻¹ apart. The least direct gap is 2.47 eV, at a point near k = (0.51, 0, 0). r²SCAN+rVV10's own gap is 1.18 eV, and its least direct gap is 1.19 eV. Here k is in the reciprocal axes of the conventional cell."]}, "run_times": {"this_calculation": ["PBE0 single point with band energies (11 atoms, 45 k-points, bands at 8 k-points): 62 s on 16 vCPUs (AMD EPYC)."]}}